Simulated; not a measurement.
{"formula": "SrF2", "space_group": "Fm-3m", "property": "relaxed structure and ground state", "method": {"name": "PBE0", "program": "dft", "in_general": "The crystal is relaxed with density functional theory in a plane-wave PAW code, using PBE0, a hybrid functional with a quarter of exact exchange, with spin. DFT starts from a learned potential's guess (PET-MAD or PET-OMat) where that lies near the starting structure, and from the starting structure too where the guess goes far. A few collinear magnetic orders are tried wherever a moment survives, and the relaxation keeps the starting symmetry unless such an order lowers it. All this is at 0 K, for perfectly ordered crystals, without zero-point energy, spin–orbit coupling, a Hubbard U or long-range dispersion forces. Here r²SCAN relaxes each crystal first and searches its magnetic orders. PBE0 then relaxes it again on a coarser k-mesh, and its energy is corrected to the usual mesh by the change that r²SCAN shows between the two. In HSE06, where we tested it, that leaves an error of about 2 meV per atom in an insulator, and up to 20 in a metal. Where both functionals give a crystal no moments and a gap of over 0.15 eV, and r²SCAN shows that the coarser mesh displaces its structure, that is corrected in the same way."}, "values": {"volume_Å3_per_atom": 16.32, "density_g_per_cm3": 4.26, "formation_energy_eV_per_atom": -4.101, "band_gap_eV": 9.74, "least_direct_gap_eV": 9.84, "magnetic_order": "none"}, "structure": {"cell": {"a": 5.807}, "sites": [["Sr", "4a", 0, 0, 0], ["F", "8c", 0.25, 0.25, 0.25]], "relaxed_in": "PBE0", "starting_structure": "a measured one from the Crystallography Open Database", "before_relaxation": {"space_group": "Fm-3m", "cell": {"a": 5.8}, "sites": [["Sr", "4a", 0, 0, 0], ["F", "8c", 0.25, 0.25, 0.25]]}}, "measured": ["Measured at an unlisted temperature: a = 5.800 Å (Wyckoff, Crystal Structures, volume 1, 1963; COD 9009043). The relaxed volume is 0.4% larger."], "notes_on_the_results": {"notes": ["Relaxed SrF₂: space group Fm-3m, 3 atoms in the primitive cell, 16.32 Å³ per atom, 4.26 g/cm³", "Neighbours: Sr has 8 F at 2.51 Å [SrF₈ cube]. F has 4 Sr at 2.51 Å.", "Formation energy: −4.101 eV per atom, from fcc Sr (space group Fm-3m) and F₂ molecules.", "Magnetism: no moments.", "r²SCAN had relaxed the crystal to 16.18 Å³ per atom.", "Band gap (PBE0): 9.74 eV, indirect, from X to Γ. The least direct gap is 9.84 eV, at Γ. On this structure r²SCAN's gap is 7.55 eV, and its least direct gap is 7.66 eV."]}, "run_times": {"this_calculation": ["r²SCAN single point, 4 runs (3 atoms): from 1 s (9×9×9 k-mesh) to 3 s (6×6×6 k-mesh, spin-polarised) on 4 vCPUs (Intel Xeon), summing to 6 s.", "r²SCAN relaxation (3 atoms, 6×6×6 k-mesh, 4 steps): 3 s on 4 vCPUs (Intel Xeon).", "PBE0 relaxation (3 atoms, 4×4×4 k-mesh, 4 steps): 4 s on 16 vCPUs (Intel Xeon).", "r²SCAN single point with band energies, 2 runs (3 atoms, 6×6×6 k-mesh): 1 s (bands at 6 k-points) and 2 s (bands at 46 k-points) on 4 vCPUs (Intel Xeon).", "PBE0 single point with band energies (3 atoms, 5×5×5 k-mesh, bands at 2 k-points): 3 s on 16 vCPUs (Intel Xeon).", "Together these used 2.7 vCPU-minutes."]}}